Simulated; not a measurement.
{"material": "CuPd(110) on ScN(001) (rock salt structure)", "family": "metal films on covalent crystals", "design": {"metal": "CuPd(110)", "substrate": "ScN(001)"}, "interface": "CuPd(110) on ScN(001) (rock salt structure)", "metal_structure": "caesium chloride", "model": "A clean film on a clean face, at 0 K. It is strained to a common cell with at least six of its atoms to a layer, and never to a smaller one or a multiple of that, even where the two lattices match, so it usually meets the face at many different sites. The work of adhesion is the work to part them, or twice the metal's surface energy if that is less. The contact angle follows from it by the Young–Dupré equation.", "method": "r²SCAN+rVV10 with PAW at 450 eV, in the DFT code. The learned potential PET-MAD searched for the face's reconstruction and the film's placing, and DFT relaxed the lowest that it found, with the ceramic's lower half held and the film's outer layers rigid. There is no dipole correction. Each material's crystal and surface energy, and an insulator's band edges, were calculated once beforehand, and aren't among this design's timed runs.", "check_against_measurements": {"summary": "This method failed its check. The work of adhesion was compared with published wetting, mostly read at second hand. Nearly all is of liquid drops, whose works were divided by 0.78, the median ratio of the liquids' measured tensions to the calculated surface energies. On 27 pairs, changes were 0.65 J/m² off, where 0.45 was allowed and predicting none gives 0.61, and the values were 0.7 J/m² too high on average, perhaps because the measured faces were oxidised. Changes of metal on one crystal were 0.44 off, against 0.70, and changes of crystal 0.92, against 0.36. The angle was not scored, and the height and the barrier are unchecked. Only six of the listed crystals were compared, and no film of Sb, Bi or a compound.", "properties": {}}, "warnings": ["A barrier below about 1 eV may be no barrier at all, since r²SCAN's Fermi level stops near its own conduction edge, which lies up to 0.8 eV below HSE06's.", "The film is perfectly ordered, and none of its elements is let gather at a face. Its contact angle is only formal."], "caution": "Some of these results are doubtful; see the notes after them.", "work_of_adhesion_J_per_m2": 1.81, "work_to_part_J_per_m2": 1.81, "work_to_part_before_sides_relax_J_per_m2": 2.18, "work_to_part_by_PET_MAD_J_per_m2": 1.39, "given_back_as_sides_relax_J_per_m2": {"film": 0.35, "ceramic": 0.02}, "contact_angle_degrees": 94, "metal_surface_energy_J_per_m2": 1.95, "ceramic_surface_energy_mean_of_both_faces_J_per_m2": 1.58, "first_layer_above_highest_ceramic_atom_angstrom": 2.29, "first_layer_to_nearest_ceramic_atom": {"Cu–Sc": {"least_angstrom": 2.67, "mean_angstrom": 2.78, "film_atoms": 5, "film_atoms_near_the_least": 5, "near_means_within_angstrom": 0.35}, "Cu–N": {"least_angstrom": 2.1, "mean_angstrom": 2.67, "film_atoms": 5, "film_atoms_near_the_least": 2, "near_means_within_angstrom": 0.35}, "Pd–Sc": {"least_angstrom": 2.62, "mean_angstrom": 2.7, "film_atoms": 5, "film_atoms_near_the_least": 5, "near_means_within_angstrom": 0.35}, "Pd–N": {"least_angstrom": 2.34, "mean_angstrom": 2.59, "film_atoms": 5, "film_atoms_near_the_least": 4, "near_means_within_angstrom": 0.35}}, "in_the_top_angstrom_of_a_cell_of_the_bare_face": "1 N and 1 Sc", "area_angstrom2": 60.5, "film_principal_strains": [0.0153, -0.0427], "angle_as_laid_between_film_shortest_in_plane_bond_and_face_shortest_repeat_degrees": 7.1, "k_mesh": [4, 3, 1], "electron_barrier_with_HSE06_edges_eV": 0.03, "ceramic_HSE06_gap_on_its_mesh_eV": 0.91, "barrier_range_over_the_middle_atoms_eV": 0.23, "barrier_definition": "The bulk's HSE06 conduction edge, lined up on the electrostatic potential at the slab's middle atoms, less the slab's r²SCAN+rVV10 Fermi level. The range is the span of those atoms' line-ups. That span is between single sites of a thin, relaxed slab, and isn't the mean's error. In 173 test designs the innermost atoms alone moved the mean by at most about 0.25 eV.", "bulk_HSE06_and_r2SCAN_edges_seconds_on_16_CPUs": 4, "crystals": ["ScN is indexed in Fm-3m, with a = 4.489 Å, as DFT relaxed it. It started from the Crystallography Open Database's entry 1539297, which PET-MAD relaxed first.", "CuPd is indexed in Pm-3m, with a = 2.966 Å, as DFT relaxed it. It started from the Crystallography Open Database's entry 9008813, which PET-MAD relaxed first."], "structure_relaxed_by_PET_MAD": {"cell_angstrom": [[3.174, 6.349, 0.0], [-6.349, 6.349, 0.0], [0.0, 0.0, 26.486]], "elements": ["Sc", "Sc", "Sc", "Sc", "Sc", "Sc", "N", "N", "N", "N", "N", "N", "Sc", "Sc", "Sc", "Sc", "Sc", "Sc", "N", "N", "N", "N", "N", "N", "Sc", "Sc", "Sc", "Sc", "Sc", "Sc", "N", "N", "N", "N", "N", "N", "Sc", "Sc", "Sc", "Sc", "Sc", "Sc", "N", "N", "N", "N", "N", "N", "Pd", "Pd", "Pd", "Pd", "Pd", "Cu", "Cu", "Cu", "Cu", "Cu", "Pd", "Pd", "Pd", "Pd", "Pd", "Cu", "Cu", "Cu", "Cu", "Cu", "Pd", "Pd", "Pd", "Pd", "Pd", "Cu", "Cu", "Cu", "Cu", "Cu", "Pd", "Pd", "Pd", "Pd", "Pd", "Cu", "Cu", "Cu", "Cu", "Cu"], "positions_angstrom": [[-1.587, 4.761, 5.506], [-1.587, 7.936, 5.506], [-4.761, 4.761, 5.506], [-4.761, 7.936, 5.506], [1.587, 4.761, 5.506], [-1.587, 1.587, 5.506], [-3.174, 3.175, 5.5], [-3.174, 6.349, 5.5], [-3.174, 9.523, 5.5], [-0.0, 0.0, 5.5], [-0.0, 3.175, 5.5], [-0.0, 6.349, 5.5], [-3.174, 3.174, 7.69], [-3.174, 6.349, 7.69], [-3.174, 9.523, 7.69], [0.0, 0.0, 7.69], [-0.0, 3.174, 7.69], [-0.0, 6.349, 7.69], [-1.587, 4.762, 7.69], [-1.587, 7.936, 7.69], [-4.762, 4.762, 7.69], [-4.762, 7.936, 7.69], [1.587, 4.762, 7.69], [-1.587, 1.587, 7.69], [-1.594, 4.773, 9.939], [-1.588, 7.935, 9.95], [-4.762, 4.765, 9.95], [-4.756, 7.927, 9.94], [1.589, 4.755, 9.926], [-1.587, 1.594, 9.923], [-3.174, 3.183, 9.945], [-3.176, 6.352, 9.948], [-3.175, 9.516, 9.948], [-0.004, -0.001, 9.932], [-0.0, 3.175, 9.913], [0.004, 6.352, 9.93], [-3.172, 3.162, 12.159], [-3.18, 6.352, 12.197], [-3.175, 9.54, 12.165], [-6.374, 6.352, 12.139], [-0.001, 3.171, 12.097], [0.026, 6.349, 12.127], [-1.568, 4.786, 12.137], [-1.557, 7.933, 12.146], [-4.788, 4.762, 12.14], [-4.785, 7.92, 12.151], [1.577, 4.734, 12.11], [-1.577, 1.611, 12.11], [-1.326, 2.426, 14.418], [-3.2, 6.351, 14.832], [1.267, 4.041, 14.377], [-0.82, 7.641, 14.432], [-2.462, 11.501, 14.485], [-5.19, 7.824, 14.249], [-1.224, 4.948, 14.183], [-2.929, 8.976, 14.792], [1.52, 6.417, 14.664], [-3.548, 3.807, 14.756], [-0.158, 0.403, 16.68], [-2.029, 4.186, 16.694], [-4.053, 7.998, 16.797], [0.426, 5.44, 16.721], [-1.461, 9.241, 16.837], [0.156, 2.921, 16.52], [-1.717, 6.733, 16.768], [-3.684, 10.554, 16.66], [0.741, 7.976, 16.641], [-4.347, 5.39, 16.8], [-1.183, 2.357, 18.888], [-3.088, 6.166, 18.888], [1.356, 3.626, 18.888], [-0.548, 7.436, 18.888], [-2.453, 11.245, 18.888], [-5.31, 7.436, 18.888], [-0.866, 4.896, 18.888], [-2.77, 8.705, 18.888], [1.674, 6.166, 18.888], [-3.405, 3.626, 18.888], [-0.231, 0.452, 20.986], [-2.136, 4.261, 20.986], [-4.04, 8.07, 20.986], [0.404, 5.531, 20.986], [-1.501, 9.34, 20.986], [0.086, 2.992, 20.986], [-1.818, 6.801, 20.986], [-3.723, 10.61, 20.986], [0.721, 8.07, 20.986], [-4.358, 5.531, 20.986]]}, "structure_relaxed_by_DFT": {"cell_angstrom": [[3.174, 6.349, 0.0], [-6.349, 6.349, 0.0], [0.0, 0.0, 26.486]], "elements": ["Sc", "Sc", "Sc", "Sc", "Sc", "Sc", "N", "N", "N", "N", "N", "N", "Sc", "Sc", "Sc", "Sc", "Sc", "Sc", "N", "N", "N", "N", "N", "N", "Sc", "Sc", "Sc", "Sc", "Sc", "Sc", "N", "N", "N", "N", "N", "N", "Sc", "Sc", "Sc", "Sc", "Sc", "Sc", "N", "N", "N", "N", "N", "N", "Pd", "Pd", "Pd", "Pd", "Pd", "Cu", "Cu", "Cu", "Cu", "Cu", "Pd", "Pd", "Pd", "Pd", "Pd", "Cu", "Cu", "Cu", "Cu", "Cu", "Pd", "Pd", "Pd", "Pd", "Pd", "Cu", "Cu", "Cu", "Cu", "Cu", "Pd", "Pd", "Pd", "Pd", "Pd", "Cu", "Cu", "Cu", "Cu", "Cu"], "positions_angstrom": [[-1.587, 4.761, 5.506], [-1.587, 7.936, 5.506], [-4.761, 4.761, 5.506], [-4.761, 7.936, 5.506], [1.587, 4.761, 5.506], [-1.587, 1.587, 5.506], [-3.174, 3.175, 5.5], [-3.174, 6.349, 5.5], [-3.174, 9.523, 5.5], [-0.0, 0.0, 5.5], [-0.0, 3.175, 5.5], [-0.0, 6.349, 5.5], [-3.174, 3.174, 7.69], [-3.174, 6.349, 7.69], [-3.174, 9.523, 7.69], [0.0, 0.0, 7.69], [0.0, 3.174, 7.69], [0.0, 6.349, 7.69], [-1.587, 4.762, 7.69], [-1.587, 7.936, 7.69], [-4.762, 4.762, 7.69], [-4.762, 7.936, 7.69], [1.587, 4.762, 7.69], [-1.587, 1.587, 7.69], [-1.593, 4.772, 9.934], [-1.585, 7.938, 9.946], [-4.764, 4.763, 9.948], [-4.756, 7.928, 9.935], [1.592, 4.758, 9.921], [-1.59, 1.593, 9.921], [-3.176, 3.183, 9.958], [-3.176, 6.349, 9.964], [-3.17, 9.518, 9.959], [-0.005, -0.001, 9.942], [-0.001, 3.174, 9.921], [0.006, 6.354, 9.94], [-3.172, 3.174, 12.166], [-3.174, 6.355, 12.198], [-3.174, 9.528, 12.17], [-6.374, 6.364, 12.138], [0.002, 3.176, 12.087], [0.022, 6.34, 12.132], [-1.561, 4.787, 12.144], [-1.556, 7.934, 12.155], [-4.791, 4.766, 12.168], [-4.786, 7.919, 12.148], [1.576, 4.735, 12.119], [-1.575, 1.616, 12.132], [-1.326, 2.363, 14.338], [-3.183, 6.322, 14.822], [1.297, 4.012, 14.328], [-0.818, 7.634, 14.39], [-2.43, 11.452, 14.402], [-5.148, 7.794, 14.229], [-1.206, 4.906, 14.206], [-2.922, 8.944, 14.774], [1.524, 6.369, 14.63], [-3.516, 3.783, 14.744], [-0.183, 0.448, 16.611], [-2.05, 4.224, 16.664], [-4.085, 8.04, 16.749], [0.401, 5.472, 16.663], [-1.48, 9.278, 16.79], [0.126, 2.964, 16.44], [-1.727, 6.785, 16.726], [-3.702, 10.601, 16.596], [0.72, 8.021, 16.583], [-4.399, 5.428, 16.748], [-1.181, 2.344, 18.82], [-3.085, 6.153, 18.82], [1.359, 3.613, 18.82], [-0.546, 7.422, 18.82], [-2.45, 11.232, 18.82], [-5.308, 7.422, 18.82], [-0.863, 4.883, 18.82], [-2.768, 8.692, 18.82], [1.676, 6.153, 18.82], [-3.403, 3.613, 18.82], [-0.228, 0.439, 20.918], [-2.133, 4.248, 20.918], [-4.038, 8.057, 20.918], [0.406, 5.518, 20.918], [-1.498, 9.327, 20.918], [0.089, 2.978, 20.918], [-1.816, 6.788, 20.918], [-3.72, 10.597, 20.918], [0.724, 8.057, 20.918], [-4.355, 5.518, 20.918]]}, "notes_on_the_results": {"warnings": ["With so narrow a gap in HSE06, the slab probably has next to none in r²SCAN, so the barrier means little."]}, "run_times": ["search of a film's placings with PET-MAD (88 atoms): 49 s on 16 vCPUs (Intel Xeon).", "r²SCAN+rVV10 relaxation of a slab, 5 runs (40 to 88 atoms): 34 to 291 s each on 16 vCPUs (Intel Xeon).", "r²SCAN+rVV10 levels of a slab (88 atoms): 115 s on 16 vCPUs (Intel Xeon)."]}